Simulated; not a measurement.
{"formula": "TeSe", "space_group": "P1", "property": "point defect", "of": {"defect": "Se vacancy", "site": ["Se", "1a", 0.504, 0.23, 0.6816]}, "method": {"name": "HSE06 supercell at one k-point, with the atoms held where r²SCAN+rVV10 left them after a search in PBEsol, and corrected for its size", "program": "VASP 6.6.1, with our DFT code for the band gap and the permittivities, our DFT code for the step to the valence-band top, our DFT code for the search for higher spins, and pydefect 0.10.1 for the correction", "known_error": "Seven anion vacancies' levels were 0.5 eV from measured ones on average. Any check of this hybrid's levels against measurement, here or in the notes, used r²SCAN's step from the supercell's highest filled level to the valence-band top. None was repeated with the hybrid's own step, which is used here. That step is calculated in our DFT code, and is taken to be the same in VASP."}, "notes": ["Charges from +2 to −2 were calculated, in a supercell of 48 atoms whose images lie 11.5 Å apart. There, at one mean-value k-point, away from Γ, VASP relaxed 17 defect structures with PBEsol, and then, with r²SCAN+rVV10, the best at each charge that the defect held. A relaxation stops, often at its first step in the second functional, once it is predicted to gain under 4 meV more in the first or 8 meV in the second, and that gain is counted. One that runs out of steps may have up to 50 meV left. The size correction (after Kumagai and Oba) uses a static permittivity of 19 to 31 by axis. Of three sites it is on the one that is lowest at a charge of 0, by 0.32 and 0.34 eV in PBEsol. Its other charges were started only there, and on another site its levels may differ.", "The remaining notes are on the crystal's structure and ground state.", "Without spin–orbit coupling, a narrow gap in r²SCAN+rVV10 of a compound of Sb, Te, Hg or Tl can be too wide as well as too narrow.", "With spin–orbit coupling a gap in r²SCAN+rVV10 is usually too narrow, so it needn't be nearer the real one than the gap without."], "caution": "Some of these results are doubtful; see the notes after them.", "values": {"host_band_gap_eV": 1.02, "stable_charges": [2, 0, -1, -2], "further_charges_may_be_stable": true, "transition_levels": [{"charges": "+2/0", "above_valence_band_eV": null, "below_conduction_band_eV": null}, {"charges": "0/-1", "above_valence_band_eV": 0.44, "below_conduction_band_eV": 0.58}, {"charges": "-1/-2", "above_valence_band_eV": 0.65, "below_conduction_band_eV": 0.37}]}, "structure": {"cell": {"a": 4.314, "b": 4.361, "c": 10.986, "alpha": 89.07, "beta": 89.46, "gamma": 61.12}, "sites": [["Te", "1a", 0, 0, 0], ["Te", "1a", 0.0043, 0.9924, 0.5149], ["Te", "1a", 0.7362, 0.7229, 0.336], ["Se", "1a", 0.5047, 0.2229, 0.1666], ["Se", "1a", 0.504, 0.23, 0.6816], ["Se", "1a", 0.7339, 0.7725, 0.8357]], "relaxed_in": "r²SCAN+rVV10", "starting_structure": "a calculated one from the Materials Project"}, "ground_state": {"method": "r²SCAN+rVV10", "program": "our DFT code", "energy_above_hull_meV_per_atom": 2, "magnetic_order": "none"}, "notes_on_the_results": {"notes": ["VASP then ran HSE06 on five of the defect's structures and on the perfect cell, with the atoms held. Those are the states that were stable in r²SCAN or might become so, and the hybrid hasn't tested any other charge. The valence-band top is the perfect cell's highest level, moved by HSE06's own step from its k-point to the true top, and the gap of 1.0 eV is HSE06's by our DFT code. These values leave out spin–orbit coupling, which narrows the ground state's gap by 0.14 eV. The step from the perfect cell's highest filled level to the valence-band top is 0.41 eV, by two HSE06 runs in our DFT code on r²SCAN+rVV10's structures: the perfect supercell at its one k-point, and the crystal's own cell on a k-mesh. Having only one k-point shifts that level, usually downwards through the exact exchange, and counting the step from it cancels that error.", "As the Fermi level rises through the gap, the defect's charge goes from +2 to 0, then −1, then −2. A charge between +2 and 0 may be stable too. (0/−1) lies 0.44 eV above the valence-band top and 0.58 eV below the conduction-band bottom. (−1/−2) lies 0.65 eV above the valence-band top and 0.37 eV below the conduction-band bottom.", "At a charge of 0, its nearest Se (at first 2.42 Å away) moves about 0.7 Å outwards, and its nearest Te (at first 2.63 Å away) moves about 0.4 Å inwards. At a charge of −1, with one unpaired electron and 57% of the atoms' spin on one Se and one Te, its nearest Se (at first 2.42 Å away) moves by under 0.05 Å on average, and its nearest Te (at first 2.63 Å away) moves about 0.35 Å inwards. At a charge of −2, its nearest Se (at first 2.42 Å away) moves about 0.25 Å inwards, and its nearest Te (at first 2.63 Å away) moves about 0.3 Å inwards. At a charge of +2, its nearest Se (at first 2.42 Å away) moves about 0.8 Å outwards, and its nearest Te (at first 2.63 Å away) moves about 0.5 Å outwards.", "Where a closed shell's last filled and first empty orbitals lay close in energy and were at least partly localised, our DFT code relaxed it in r²SCAN+rVV10 both without spin and as a triplet. For the charge of 0, where they lay 0.58 eV apart, the triplet lies 0.28 eV higher than the closed shell once the spread carriers have moved with the band edges (0.09 eV higher before). So the spin at 0 is unsure in r²SCAN+rVV10. Our DFT code then ran HSE06 on both spins, each held at its own structure in r²SCAN+rVV10. In HSE06 the triplet at 0 is 0.11 eV higher than the closed shell. That is too near for HSE06 to settle the spin. At the closed shell's structure instead, the triplet lies 0.54 eV higher than the closed shell. No state with opposed spins and no net moment was sought.", "The charge −1 is stable by only 0.11 eV, which is within this method's error, so it may not be stable at all.", "At one or more charges, the potentials at the distant atoms, on which the correction for the supercell's size is aligned, disagree among themselves. So that correction is unusually uncertain there, and the values that it's likeliest to spoil aren't given."]}, "run_times": {"this_property": ["Our DFT code, r²SCAN single point, 2 runs (6 atoms): 10 s (50 k-points) and 26 s (252 k-points) on 4 vCPUs (Intel Xeon).", "Our DFT code, r²SCAN single point with band energies, 5 runs (6 atoms): from 14 s (140 k-points, bands at 15 k-points) to 56 s (140 k-points, bands at 370 k-points) on 4 vCPUs, summing to 2.3 min.", "Our DFT code, r²SCAN single point with band energies (6 atoms, 140 k-points, bands at 15 k-points): 5 s on 16 vCPUs (AMD EPYC).", "Our DFT code, HSE06 single point with band energies (6 atoms, 96 k-points, bands at 7 k-points): 4.0 min on 16 vCPUs (AMD EPYC).", "Our DFT code, r²SCAN DFPT Γ-point phonons, permittivity and Born charges with their ground state (6 atoms, 252 k-points, further k-points of its own for the field's response): 3.2 min on 16 vCPUs (AMD EPYC).", "pydefect, finite-size charge corrections, 20 runs: 2 to 3 s each on 4 vCPUs, summing to 45 s.", "Our DFT code, r²SCAN+rVV10 relaxation of a supercell's atoms, to compare its spins, 2 runs (47 atoms, 1 k-point): 81 s (3 steps) and 5.9 min (spin-polarised, 6 steps) on 4 vCPUs (Intel Xeon).", "Our DFT code, HSE06 single point of a supercell, to compare its spins, 3 runs (47 atoms, 1 k-point): from 78 s to 7.9 min (spin-polarised) on 4 vCPUs (Intel Xeon), summing to 17 min.", "Our DFT code, HSE06 single point of the perfect supercell for the step to the valence-band top (48 atoms, 1 k-point): 54 s on 16 vCPUs (Intel Xeon).", "Our DFT code, HSE06 single point with band edges for the step to the valence-band top (6 atoms, 147 k-points): 61 s on 16 vCPUs (Intel Xeon).", "Its runs, timed or not, include those on the perfect crystal, and the semilocal search for the defect's structures."]}}